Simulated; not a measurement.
{"formula": "BiSbS3", "space_group": "Pnma", "property": "barrier to an ion's migration", "of": {"ion": "S", "charge": -2, "mechanism": "vacancy", "path": "the easiest"}, "method": {"name": "r²SCAN+rVV10 in a supercell, on paths from nudged elastic bands in the learned potential PET-MAD", "program": "The DFT code, with UPET 0.3.1 and ASE 3.30 for the paths", "known_error": "For doubly charged ions in crystals without moments we have compared only four barriers with measurements, which plain r²SCAN missed by 0.1 to 0.3 eV, three of them too low."}, "notes": ["The barrier is the least energy, above the lowest form of one isolated vacancy, at which the hops that were found join into an endless path. The energy to make the vacancy, its binding to other defects, and zero-point motion are left out.", "The supercell has 60 atoms and repeats every 11.1 Å, with the crystal's lattice held. The vacancy is made by removing S²⁻, against a uniform background charge, so no polaron goes with it.", "The potential's own figures come from structures that the learned potential PET-MAD relaxed and DFT didn't. The potential was trained on r²SCAN, and has no notion of charge.", "An element's sites are numbered in the order in which the structure lists them.", "The search follows a limited number of forms and hops, and can miss a lower path.", "Fixed settings of the search for hops, unless a run says otherwise: BFGS relaxes the defect's forms to 0.015 eV/Å or for 150 steps, whichever comes first. Each hop is first relaxed halfway along, in up to 5 of the roomiest ways past the atoms in between. Only hops that may bear on a barrier, and a few more, get a band, by one of those ways. Another way gets one only if its middle lies below that band's top, so a lower way can be missed. A band starts with 5 to 9 images between its ends, and has springs of 1 eV/Å² and the improved tangent. FIRE moves it to 0.3 eV/Å or for 25 steps, and then, with its top image climbing and looser limits for the others, to 0.04 eV/Å or for 80 steps. A band that passes a resting place is split there. A top image that hasn't settled is then moved on its own, by BFGS. A hop is given up if its ends relax to other places, if over 0.12 eV/Å is left on its top image, or if an atom jumps over 2.2 Å between images. In a larger cell BFGS relaxes each form and saddle to 0.01 eV/Å or for 110 steps, with a saddle kept from moving along its unstable mode, or along its band if none is found. It counts as lost there if its fastest atom's distance to one of its 4 nearest neighbours changes by over 0.3 Å. Any band still running 120 minutes into the search is stopped, and so is any relaxation at 180 minutes.", "Fixed settings of the denser bands in PET-MAD: up to 12 hops that still have no saddle, and may decide the easiest path or the barrier that was asked for, get such bands from two starts, and keep the lower. Those have 7 to 35 images between their ends, whatever number the run has set, and springs of 5 eV/Å². FIRE moves them whole for up to 250 steps, and only then do their top images climb, by BFGS. They are given up 220 minutes into the search, and in this potential the search's other two limits on time are 180 minutes longer than usual.", "Fixed settings of DFT's correction of a hop: it takes up to 10 quasi-Newton steps, which start from the potential's force constants and move no atom over 0.2 Å. They end once the next is predicted to change the energy by under 0.02 eV, or 0.06 after the last that is allowed, and that change is added. A saddle whose first forces reach 0.15 eV/Å (rms) is also tested by a step off it, if any step is left.", "The values leave out spin–orbit coupling.", "The remaining notes are on the crystal's structure and ground state.", "Without spin–orbit coupling, the gap in r²SCAN+rVV10 of a compound of Pb, Bi or Po can be far wider than the real one, as it is in PbTe and Bi₂Te₃.", "With spin–orbit coupling a gap in r²SCAN+rVV10 is usually too narrow, so it needn't be nearer the real one than the gap without."], "caution": "Some of these results are doubtful; see the notes after them.", "structure": {"cell": {"a": 11.317, "b": 3.932, "c": 11.14}, "sites": [["Bi", "4c", 0.0083, 0.25, 0.1695], ["Sb", "4c", 0.3481, 0.25, 0.9595], ["S", "4c", 0.0501, 0.25, 0.624], ["S", "4c", 0.2069, 0.25, 0.3097], ["S", "4c", 0.3775, 0.25, 0.56]], "relaxed_in": "r²SCAN+rVV10", "starting_structure": "a calculated one from the Materials Project"}, "values": {"barrier_eV": 0.55, "path_crosses_the_crystal": "along b", "hops_calculated_in_DFT": [{"between": "S2 and S3", "length_Å": 3.54, "saddle_above_the_lowest_form_eV": 0.55}], "energy_above_the_lowest_form_eV": {"S2": 0.0, "S3": 0.18}, "neighbours_of_the_moving_ion": {"at_the_limiting_saddle": "1 Sb at 2.54 Å and 1 Bi at 2.60 Å", "nearest_other_atom_there": "S at 3.13 Å", "nearest_Sb_there_had_they_not_moved": "3.07 Å", "nearest_Sb_when_it_is_on_its_lattice_site": "2 at 3.41 Å"}, "by_the_learned_potential_alone": {"barrier_without_size_correction_eV": 0.57, "energies_along_the_limiting_hop_without_size_correction_eV": [0.0, 0.13, 0.35, 0.53, 0.57, 0.49, 0.3, 0.19, 0.14], "limiting_hop_bows_by_Å": 0.3}}, "ground_state": {"method": "r²SCAN+rVV10", "program": "dft", "energy_above_hull_meV_per_atom": 2, "magnetic_order": "none"}, "notes_on_the_results": {"notes": ["As the potential relaxes it in this supercell, without DFT, the vacancy is lowest at S2. It is 0.13 eV higher at S3 and 0.43 eV higher at S1.", "The barrier isn't corrected for the strain between the defect and its periodic copies, which is often worth 0.1 eV. The potential's correction, from a cell of 240 atoms (19.8 Å), wasn't applied, since its energies shift there against each other by up to 0.12 eV, which for an anion's vacancy may come from a change of its charge in the potential, and not from strain. By a sum over point charges, the charge's interaction with its copies makes the barrier too high by about 0.5 eV divided by the static permittivity, which wasn't calculated.", "On the potential's vacancy and saddle, r²SCAN+rVV10 found forces of 0.09 eV/Å (rms). Relaxing them in r²SCAN+rVV10 moved atoms by up to 0.20 Å. That took 1 step for the vacancy and 1 step for the saddle.", "Of 13 candidate hops, the potential has a finished band for 9. With no correction for the cell's size, it has the limiting hop's top at 0.57 eV. The lowest hops that this calculation left to the potential are one from S2 to S1, of 3.59 Å, with its top at 0.86 eV; one from S2 to S3, of 3.39 Å in the ac plane, at 0.91 eV; one from S3 to S3, of 3.65 Å, at 0.98 eV. Those with no finished band include one from S3 to S1, of 3.77 Å in the ac plane, whose roughly relaxed middle lies at 2.03 eV.", "No barrier is given for all three directions, since DFT didn't settle the saddle in 10 steps from the learned potential's structure.", "To the potential this lattice is squeezed, with a mean pressure of 1.0 GPa, which can shift its own values.", "In the supercell the potential has 0.57 eV for the saddle that limits its own easiest path, and on the same structures, with no atom moved, a second potential, PET-OMat, has 0.50 eV."]}, "run_times": {"this_property": ["The learned potential PET-MAD, relaxations and nudged elastic bands for a vacancy's hops, then single points of the smaller cell in PET-OMat (59 atoms, at least 9 paths, minima and saddles relaxed again with 239 atoms): 9.5 min on 16 vCPUs (AMD EPYC).", "The learned potential PET-MAD, finite-difference Hessian to precondition DFT's steps, 3 runs (59 atoms): 33 to 41 s each on 4 vCPUs (Intel Xeon), summing to 1.9 min.", "r²SCAN+rVV10 single point, 10 runs (59 atoms, 1 k-point, charged cell): 18 to 42 s each on 4 vCPUs, summing to 5.5 min.", "Together these used 3.0 vCPU-hours."]}}